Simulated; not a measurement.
{"formula": "Ti2N", "space_group": "R-3m", "property": "band gap", "method": {"name": "HSE06, without phonons or spin–orbit coupling", "program": "dft", "known_error": "In our tests HSE06 left no gap in two magnets that are measured to have one of about 1 eV or more."}, "notes": ["The calculation keeps the crystal's symmetry, so it could miss a gap that needs orbitals or charges to order, or atoms to pair."], "caution": "The crystal's structure or ground state is in some doubt; see the notes after the results.", "values": {"band_gap_eV": 0.0, "sizes_of_the_largest_moments_within_atomic_spheres_μB": {"Ti": 0.33}}, "structure": {"cell": {"a": 3.004, "c": 14.359}, "sites": [["Ti", "6c", 0, 0, 0.2543], ["N", "3a", 0, 0, 0]], "relaxed_in": "r²SCAN", "starting_structure": "a calculated one from the Alexandria database"}, "ground_state": {"method": "r²SCAN", "program": "dft", "energy_above_hull_meV_per_atom": 77, "band_gap_eV": 0.0, "magnetic_order": "antiferromagnetic"}, "notes_on_the_results": {"notes": ["The remaining notes are on the crystal's structure and ground state.", "The crystal lies 77 meV per atom above another structure of this formula, a measured one (COD 1100031) in space group P4_2/mnm.", "DFT often gives a metal weak moments that the real one lacks, so this one's may not be real."]}, "run_times": {"this_property": ["HSE06 single point with band energies, 2 runs (6 atoms, 196 k-points, bands at 6 k-points, spin-polarised): 25 to 36 s each on 16 vCPUs.", "PBEsol+U single point, 2 runs (6 atoms, 49 k-points, spin-polarised): 4 to 15 s each on 4 vCPUs.", "PBEsol+U search for the lowest filling of the orbitals (6 atoms, 49 k-points, spin-polarised, light settings): 11 s on 4 vCPUs (Intel Xeon).", "Together these used 18 vCPU-minutes."]}}